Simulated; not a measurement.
{"formula": "BaMgTaN3", "space_group": "Cmcm", "property": "relaxed structure and formation energy", "method": {"name": "r²SCAN", "program": "dft", "known_error": "On compounds other than oxides and halides in our tests, it missed measured formation enthalpies by 0.06 eV per atom and volumes by 1.6% on average. Its competing phases and elements may have used one too. Put on one zero, their energies agreed within 0.13 meV per atom in nine of ten, but about one magnetic run in fifty ended in another state."}, "notes": ["A learned potential took the relaxation's first steps, and DFT finished it. No distortion of lower symmetry was looked for, except any that an order of spins or orbitals brings, so the crystal may be unstable against one.", "The values with spin–orbit coupling rest on a further run, with no atom moved. All the others leave it out.", "The hull is built from a list of measured and predicted phases of these elements, in the same method. Most of those were relaxed by a learned potential and then loosely by DFT, which in a few left the potential's cell as it was.", "In our tests the cohesive energies of 22 transition metals missed by 0.4 eV per atom on average, and a compound carries its elements' errors in proportion.", "A label such as N1 counts that element's sites, in the structure's order.", "The formation energy is relative to bcc Ba, hcp Mg, bcc Ta and N₂ molecules.", "Our list of phases has no other structure of this formula, so none was compared.", "The gap in r²SCAN is typically 20 to 30% too narrow, by our tests."], "caution": "Some of these results are doubtful; see the notes after them.", "structure": {"cell": {"a": 5.757, "b": 10.706, "c": 5.713}, "sites": [["Ba", "4c", 0, 0.24, 0.25], ["Mg", "4c", 0, 0.935, 0.25], ["Ta", "4c", 0, 0.5577, 0.25], ["N", "4c", 0, 0.7347, 0.25], ["N", "8e", 0.2613, 0, 0]], "relaxed_in": "r²SCAN", "before_relaxation": {"source": "a calculated one from the Alexandria database", "space_group": "Cmcm", "cell": {"a": 5.801, "b": 10.82, "c": 5.752}, "sites": [["Ba", "4c", 0, 0.24, 0.25], ["Mg", "4c", 0, 0.9347, 0.25], ["Ta", "4c", 0, 0.5578, 0.25], ["N", "4c", 0, 0.7347, 0.25], ["N", "8e", 0.2613, 0, 0]]}}, "values": {"formation_energy_eV_per_atom": -1.32, "energy_above_hull_meV_per_atom": 1, "cohesive_energy_eV_per_atom": 5.67, "band_gap_eV": 1.98, "gap_is_direct": false, "least_direct_gap_eV": 2.2, "density_g_per_cm3": 7.26, "volume_Å3_per_atom": 14.67, "magnetic_order": "none", "formation_energy_with_spin_orbit_eV_per_atom": -1.319, "band_gap_with_spin_orbit_eV": 1.99, "least_direct_gap_with_spin_orbit_eV": 2.17, "dimensions_of_bonding": 3, "is_polar": false, "nearest_neighbours_Å": {"Ta–N": 1.9, "Mg–N": 2.14, "Ba–N": 2.87}, "neighbours": {"Ba": "12 N (4 at 2.87 to 2.88 and 8 at 3.30 to 3.42 Å), 3 Mg (1 at 3.27 and 2 at 3.42 Å) and 3 Ta (1 at 3.40 and 2 at 3.48 Å) [distorted BaN₁₂ cuboctahedron]", "Mg": "5 N (1 at 2.14 and 4 at 2.19 Å) [MgN₅ square pyramid]", "Ta": "5 N (1 at 1.90 and 4 at 2.08 Å) and 2 Ta at 3.11 Å [TaN₅ square pyramid]", "N1": "1 Ta at 1.90 Å, 1 Mg at 2.14 Å and 4 Ba (2 at 2.87 and 2 at 2.88 Å)", "N2": "2 Ta at 2.08 Å, 2 Mg at 2.19 Å and 4 Ba (2 at 3.30 and 2 at 3.42 Å)"}, "shortest_distances_of_other_pairs_Å": {"Mg–Ta": 3.16, "Mg–Mg": 3.18}, "lowest_mixture_of_other_formulas": [{"formula": "Ba2TaN3", "space_group": "C2/c", "share_of_atoms": 0.5, "formation_energy_eV_per_atom": -1.321, "structure_is_from": "the Materials Project"}, {"formula": "Mg2TaN3", "space_group": "C2/m", "share_of_atoms": 0.5, "formation_energy_eV_per_atom": -1.323, "structure_is_by_analogy": true}], "energy_above_that_mixture_meV_per_atom": 1}, "notes_on_the_results": {"notes": ["In a separate calculation of its elastic constants at 0 K, a strain lowered the structure's energy, so it came out mechanically unstable. These values are for it undistorted.", "The relaxed crystal is itself among the listed phases, one from Alexandria.", "No moments survive from a start with parallel spins.", "The band gap is indirect, from a point near k = (0, 1, 0.4) to Γ. The least direct gap lies at a point near k = (0, 0.22, 0). Here k is in the reciprocal axes of the conventional cell."]}, "run_times": {"relaxation_and_ground_state": ["The learned potential PET-MAD, first guess at the structure, which DFT may not use (12 atoms): 12 s on 4 vCPUs (AMD EPYC).", "r²SCAN single point, 3 runs (12 atoms): from 9 s (36 k-points) to 19 s (240 k-points) on 4 vCPUs (AMD EPYC), summing to 42 s.", "r²SCAN relaxation (12 atoms, 72 k-points, 6 steps): 14 s on 4 vCPUs (AMD EPYC).", "r²SCAN single point with band energies, 3 runs (12 atoms, 72 k-points): from 9 s (bands at 7 k-points) to 15 s (bands at 76 k-points) on 4 vCPUs (AMD EPYC), summing to 37 s.", "r²SCAN+SOC single point with band energies (12 atoms, 36 k-points, bands at 13 k-points): 6 s on 16 vCPUs (AMD EPYC).", "Together these used 8.6 vCPU-minutes."]}}